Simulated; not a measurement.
{"formula": "InGa2Sb3", "space_group": "Cc", "property": "point defect", "of": {"defect": "In vacancy"}, "method": {"name": "HSE06 supercell at one k-point, with the atoms held where r²SCAN+rVV10 left them after a search in PBEsol, and corrected for its size", "program": "VASP 6.6.1, with our DFT code for the band gap and the permittivities, and pydefect 0.10.1 for the correction", "known_error": "This sort of defect wasn't checked systematically, but donors' levels deeper than 0.1 eV were 0.3 eV from measured ones on average, and anion vacancies' 0.5 eV."}, "notes": ["The remaining notes are on the crystal's structure and ground state.", "The ground state's two gaps alone don't show whether spin–orbit coupling has inverted the bands.", "With spin–orbit coupling a gap in r²SCAN+rVV10 is usually too narrow, unless the bands are inverted, so it needn't be nearer the real one than the gap without."], "caution": "Some of these results are doubtful; see the notes after them.", "values": {"host_band_gap_eV": 0.64, "stable_charges": [1, -3], "further_charges_may_be_stable": true, "transition_levels": [{"charges": "+1/-3", "above_valence_band_eV": 0.39, "below_conduction_band_eV": 0.26}]}, "structure": {"cell": {"a": 7.64, "b": 13.249, "c": 7.629, "beta": 109.3}, "sites": [["In", "4a", 0, 0.0855, 0], ["Ga", "4a", 0.0002, 0.4168, -0.0002], ["Ga", "4a", 0.4995, 0.246, 0.9993], ["Sb", "4a", 0.3652, 0.4079, 0.1119], ["Sb", "4a", 0.3684, 0.2412, 0.6294], ["Sb", "4a", 0.3898, 0.0817, 0.1312]], "relaxed_in": "r²SCAN+rVV10", "starting_structure": "a calculated one from the Alexandria database"}, "ground_state": {"method": "r²SCAN+rVV10", "program": "our DFT code", "energy_above_hull_meV_per_atom": 7, "magnetic_order": "none"}, "notes_on_the_results": {"notes": ["Charges from +1 to −3 were calculated, in a supercell of 48 atoms whose images lie 11.7 Å apart. There, at one mean-value k-point, away from Γ, VASP relaxed 26 defect structures with PBEsol, and then, with r²SCAN+rVV10, the best at each charge that the defect held. A relaxation stops, often at its first step in the second functional, once it is predicted to gain under 4 meV more in the first or 8 meV in the second, and that gain is counted. One that runs out of steps may have up to 50 meV left. The size correction (after Kumagai and Oba) uses a static permittivity of 14.4 to 15.1 by axis, from our DFT code's perturbation theory with r²SCAN. That functional gives this crystal a direct gap of only 0.32 eV, so the permittivity is a rough one, from a coarse k-mesh that avoids the points of high symmetry.", "VASP then ran HSE06 on four of the defect's structures and on the perfect cell, with the atoms held. Those are the states that were stable in r²SCAN or might become so, and the hybrid hasn't tested any other charge. The valence-band top is the perfect cell's highest level, moved by r²SCAN's step from its k-point to the true top, and the gap of 0.6 eV is HSE06's by our DFT code. These values leave out spin–orbit coupling, which narrows the ground state's gap by 0.22 eV.", "As the Fermi level rises through the gap, the defect's charge goes from +1 to −3. (+1/−3) lies 0.39 eV above the valence-band top and 0.26 eV below the conduction-band bottom. It takes more than one electron at once (negative U), and there the charge 0 lies 0.03 eV higher, −1 lies 0.09 eV higher and −2 lies 0.26 eV higher by a hydrogen-like estimate.", "Counting from the valence-band top, the study from r²SCAN+rVV10's energies, in the same gap, has (0/−1) at 0.19 eV; (−1/−3) at 0.31 eV.", "At a charge of −3, its 4 nearest Sb (at first 2.81 Å away) move about 0.45 Å inwards. At a charge of +1, one Sb atom nearby moves 2.5 Å, into the empty site, and then has 3 Sb at 2.91 Å and 1 In at 3.43 Å.", "At a charge of −1 or above, the vacancy's holes can bond the anions around it in many ways. So further starting structures brought those anions together, or moved one towards the empty site. The most promising new structures, if any, were also relaxed in r²SCAN+rVV10, and count where it finds them clearly lower. A still lower one isn't ruled out. That near the conduction-band bottom, and at so high a charge, (+1/−3) may not lie in the gap at all, given the error of the correction for the cell's size.", "At a charge of +1 it has in effect become Sb on In's site beside a vacancy of Sb. No barrier to that change was calculated, so a plain vacancy may persist, with other levels. Only the nearest neighbours are listed, so longer bonds may be left out.", "The remaining notes are on the crystal's structure and ground state.", "In r²SCAN+rVV10, a gap as narrow as this crystal's is often half the real one, or less."]}, "run_times": {"this_property": ["Our DFT code, r²SCAN single point, 2 runs (12 atoms): 6 s (3×3×3 k-mesh) and 38 s (5×5×5 k-mesh) on 4 vCPUs.", "Our DFT code, r²SCAN single point with band energies, 4 runs (12 atoms, 4×4×4 k-mesh): from 13 s (bands at 4 k-points) to 68 s (bands at 94 k-points) on 4 vCPUs, summing to 1.9 min.", "Our DFT code, HSE06 single point with band energies (12 atoms, 36 k-points, bands at 1 k-point): 3.6 min on 16 vCPUs (Intel Xeon).", "Our DFT code, r²SCAN DFPT permittivity and Born charges with their ground state (12 atoms, 3×3×3 k-mesh): 8.5 min on 4 vCPUs (AMD EPYC 9R45).", "Our DFT code, r²SCAN DFPT Γ-point phonons with their ground state (12 atoms, 3×3×3 k-mesh): 3.0 min on one H100 GPU.", "pydefect, finite-size charge corrections, 30 runs: 2 to 3 s each on 4 vCPUs (AMD EPYC), summing to 66 s.", "Its runs, timed or not, include those on the perfect crystal, and the semilocal search for the defect's structures."]}}